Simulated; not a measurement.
{"formula": "BaZn2As2", "space_group": "Pnma", "property": "the band gap in the modified Becke–Johnson potential, a semilocal stand-in for a hybrid", "method": {"name": "the mBJ potential, starting from the crystal as relaxed in r²SCAN", "program": "VASP 6.6.1", "run_in": "mBJ", "in_general": "Tran and Blaha's potential (2009) is made for gaps. It is self-consistent on the ground state's structure and magnetic order, without spin–orbit coupling. In our tests against measured gaps, it erred by 0.2 eV without bias for 29 common s–p semiconductors, where r²SCAN was 0.55 too low. mBJ averaged 0.7 too low for wide-gap insulators, 0.4 for empty d shells and 1.3 for copper(I). Open d shells can be far off. VASP gives the potential and its levels, and our own scripts find the band edges.", "caveats": ["The authors of mBJ fitted its two parameters to the measured band gaps of 23 solids, and this crystal may have been among them."]}, "values": {"band_gap_in_mBJ_in_eV": 0.78, "excess_of_the_least_direct_gap_over_the_band_gap_in_mBJ_in_eV": 0}, "structure": {"cell": {"a": 10.032, "b": 4.246, "c": 10.874}, "sites": [["Ba", "4c", 0.247, 0.25, 0.3262], ["Zn", "4c", 0.048, 0.25, 0.6172], ["Zn", "4c", 0.099, 0.25, 0.0505], ["As", "4c", 0.3504, 0.25, 0.0399], ["As", "4c", 0.4788, 0.25, 0.6595]], "relaxed_in": "r²SCAN", "starting_structure": "a measured one from the Crystallography Open Database"}, "notes_on_the_results": {"notes": ["Band gap in mBJ, by VASP, on the structure that r²SCAN gave: 0.78 eV, direct, at Γ.", "The potential's strength c, which follows from the cell's mean of |∇ρ|/ρ, is 1.21. Becke and Johnson's own potential has c = 1.", "Band gap in r²SCAN itself, by our DFT code in the ground state: 0.54 eV, direct, at Γ."]}, "run_times": {"this_calculation": ["VASP, mBJ ground state and band-edge search (20 atoms, 40 k-points): 12 min on 16 vCPUs (AMD EPYC)."]}}